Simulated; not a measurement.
{"formula": "K2Ac2NpS6", "space_group": "C2/m", "property": "Bader charges", "method": {"name": "r²SCAN+rVV10, with Bader's analysis of the density", "program": "our DFT code", "known_error": "In our tests on over 100 crystals, our DFT code's and VASP's mean charges of an element differed by 0.01 e in the median, and by about 0.3 e at most, in perchlorates, where our DFT code's match a calculation with all the electrons."}, "notes": ["A Bader charge is not an oxidation state: in a salt it's usually smaller, and in an alloy it also counts how the atoms share the space.", "Our own script averages the atoms' charges, and gives any maximum of the density on a bond between two like atoms of a non-metal or metalloid to those atoms.", "The values leave out spin–orbit coupling.", "The remaining notes are on the crystal's structure and ground state.", "A partly filled 5f shell has several states in r²SCAN, and a calculation can end in one that is up to 0.1 eV per atom above the lowest, with another gap and another ranking of the magnetic orders.", "The ground state's moments on neptunium are the spins alone, without the orbital moments that spin–orbit coupling brings. The real moments on neptunium, and their order, may be quite different, or they may vanish.", "r²SCAN puts the filled 5f levels of neptunium too high and the empty ones too low, so the real gap may be much wider than r²SCAN's.", "With spin–orbit coupling a gap in r²SCAN+rVV10 is usually too narrow, so it needn't be nearer the real one than the gap without.", "r²SCAN+rVV10 can choose the wrong magnetic order, or give one to a crystal that really has none."], "caution": "The crystal's structure or ground state is in some doubt; see the notes after the results.", "structure": {"cell": {"a": 7.508, "b": 12.766, "c": 7.692, "beta": 108.73}, "sites": [["K", "4g", 0, 0.1699, 0], ["Ac", "4h", 0, 0.3353, 0.5], ["Np", "2c", 0, 0, 0.5], ["S", "4i", 0.2318, 0, 0.2943], ["S", "8j", 0.221, 0.1564, 0.7049]], "relaxed_in": "r²SCAN+rVV10", "starting_structure": "a calculated one from the Alexandria database"}, "values": {"mean_charges_e": {"K": 0.82, "Ac": 2.06, "Np": 2.07, "S": -1.31}, "mean_basin_volumes_Å3": {"K": 22.5, "Ac": 25.3, "Np": 19.5, "S": 37.0}}, "ground_state": {"method": "r²SCAN+rVV10", "program": "our DFT code", "energy_above_hull_meV_per_atom": 85, "magnetic_order": "ferromagnetic", "kind_of_order_is_decided_in_this_method": false}, "notes_on_the_results": {"notes": ["The basins leave out 3% of the cell, where the density is under 0.001 electrons per bohr³.", "The remaining notes are on the crystal's structure and ground state.", "The magnetic order is undecided, since the lowest states are too close to rank with confidence. The spins lie 7.4 Å or more apart and hardly couple, so they would be paramagnetic at all but the lowest temperatures.", "The gap depends on the order: in r²SCAN+rVV10 and on the same k-points, another state, with opposed spins and no net moment, has a gap that is 0.12 eV wider."]}, "run_times": {"this_property": ["Our DFT code, r²SCAN+rVV10 single point with Bader charges (11 atoms, 150 k-points, spin-polarised): 2.4 min on 16 vCPUs (AMD EPYC)."]}}